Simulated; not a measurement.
{"formula": "CaZn2P2", "space_group": "P-3m1", "property": "effective masses", "method": {"name": "r²SCAN without spin–orbit coupling or phonons, as the bare bands' conductivity masses, averaged over each edge's carriers at 300 K", "program": "The DFT code and BoltzTraP2 26.3.1", "known_error": "In our tests against HSE06 with spin–orbit coupling, r²SCAN's mean masses were 8% off for the electrons of 12 semiconductors and 13% off for the holes of nine, which were mostly too light."}, "notes": ["A carrier's mass is the harmonic mean over directions.", "The distance to the next band is the least at one k-point, among the states within 0.1 eV of the edge.", "Spin–orbit coupling splits a degenerate valence top, and can make the holes' density-of-states mass lighter.", "The remaining notes are on the crystal's structure and ground state.", "The gap in r²SCAN is typically 20 to 30% too narrow, by our tests."], "structure": {"cell": {"a": 4.014, "c": 6.811}, "sites": [["Ca", "1a", 0, 0, 0], ["Zn", "2d", "1/3", "2/3", 0.3668], ["P", "2d", "1/3", "2/3", 0.7366]], "relaxed_in": "r²SCAN", "starting_structure": "a measured one from the Crystallography Open Database"}, "values": {"electron_mass_mₑ": 0.34, "electron_masses_by_direction_mₑ": {"in the ab plane": 0.25, "along c": 1.4}, "electron_density_of_states_mass_mₑ": 1.2, "effective_density_of_conduction_states_at_300_K_per_cm3": 3.4e+19, "conduction_bottom_at": "M", "distance_to_the_next_conduction_band_eV": 1.55, "hole_mass_mₑ": 0.38, "hole_masses_by_direction_mₑ": {"in the ab plane": 0.31, "along c": 0.66}, "hole_density_of_states_mass_mₑ": 0.7, "effective_density_of_valence_states_at_300_K_per_cm3": 1.5e+19, "valence_top_at": "Γ", "distance_to_the_next_valence_band_eV": 0.0}, "ground_state": {"method": "r²SCAN", "program": "dft", "energy_above_hull_meV_per_atom": 0, "magnetic_order": "none"}, "notes_on_the_results": {"notes": ["Two bands meet at the valence top."]}, "run_times": {"this_property": ["r²SCAN single point with band energies, 5 runs (5 atoms, 144 k-points): from 5 s (bands at 72 k-points) to 12 s (bands at 207 k-points) on 4 vCPUs, summing to 39 s.", "BoltzTraP2, band interpolation and Boltzmann transport (5 atoms, 4 bands, 487 irreducible k-points): 6 s on 4 vCPUs (AMD EPYC).", "Together these used 3.0 vCPU-minutes."]}}